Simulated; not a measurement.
{"formula": "Rb2CdBr3Cl", "space_group": "Immm", "property": "orbital make-up of the electronic states", "method": {"name": "r²SCAN+rVV10, with Löwdin's projections of the states", "program": "our DFT code", "known_error": "In our tests on 61 crystals, our DFT code and VASP agreed within 0.05 eV on a centre and 1 point on a share nine times in ten, but another choice of orbitals often changes a share by 10 to 60% of itself, and typically moves a centre by 0.1 eV, or by 0.3 for an early metal's d and 0.7 for a metal's p."}, "notes": ["Our DFT code projects the states on free atoms' orbitals, made orthogonal by Löwdin's method, and our own script averages over energy, so counts and shares are approximate.", "A shell's centre is the mean energy of the middle 80% of its filled states, over all its element's atoms, and its marks are the means around their 10% and 90% points. Its count includes its share of the bonds, so a formally empty shell has one too.", "In our tests against measurement (in arXiv:1505.05245 and arXiv:2007.11150), r²SCAN put the d states of Zn and Cd 1.6 to 3.2 eV too high.", "Energies are from the valence-band top, and states are counted down to −17 eV. A shell may have gaps between its marks, so its centre is a mean and needn't be a level. Weight in a distant band can pull a mark far out, and the centre too.", "The shares of the highest filled and the lowest empty state are means over any states that are degenerate with them. Those within 0.3 eV can differ, since a flatter band nearby can outweigh that state.", "These states are calculated without spin–orbit coupling, which would split Br 4p and Rb 4p.", "The remaining notes are on the crystal's structure and ground state.", "The gap of a halide in r²SCAN+rVV10 is typically 25 to 35% too narrow, by our tests."], "caution": "Some of these results are doubtful; see the notes after them.", "structure": {"cell": {"a": 5.217, "b": 5.42, "c": 16.896}, "sites": [["Rb", "4i", 0, 0, 0.3622], ["Cd", "2a", 0, 0, 0], ["Br", "2d", 0.5, 0, 0.5], ["Br", "4i", 0, 0, 0.1625], ["Cl", "2b", 0, 0.5, 0.5]], "relaxed_in": "r²SCAN+rVV10", "starting_structure": "a calculated one from the Alexandria database"}, "values": {"filled_shells": {"Rb 4p": {"electrons_per_atom": 6.0, "centre_eV": -9.09, "lower_mark_eV": -9.1, "upper_mark_eV": -9.0}, "Cd 4d": {"electrons_per_atom": 10.0, "centre_eV": -6.93, "lower_mark_eV": -7.2, "upper_mark_eV": -6.6}, "Br 4p": {"electrons_per_atom": 5.7, "centre_eV": -0.86, "lower_mark_eV": -2.5, "upper_mark_eV": -0.2}, "Cl 3p": {"electrons_per_atom": 5.7, "centre_eV": -1.66, "lower_mark_eV": -3.6, "upper_mark_eV": -0.5}}, "shares_within_0.3_eV_of_the_valence_band_top_percent": {"Br 4p": 88, "Cl 3p": 8, "Cd 4d": 2, "the rest": 1}, "shares_within_0.3_eV_of_the_conduction_band_bottom_percent": {"Br 4p": 20, "Cl 3p": 1, "the rest": 78}, "shares_of_the_highest_filled_state_percent": {"Br 4p": 95, "Cd 4d": 5, "the rest": 1}, "shares_of_the_lowest_empty_state_percent": {"Br 4p": 18, "the rest": 81}}, "ground_state": {"method": "r²SCAN+rVV10", "program": "our DFT code", "energy_above_hull_meV_per_atom": 17, "magnetic_order": "none"}, "notes_on_the_results": {"notes": ["The highest energy at which Rb 4p holds most of the states is −9.02 eV, and the next band begins 1.55 eV above that.", "The rest of the states lies in shells that aren't named, such as most elements' outer s, or in no orbital, as between the atoms. At the conduction-band bottom it is so large that the named shells are a poor description. Most metals' empty p shells aren't projected on, so their neighbours' counts and shares take in part of that weight."]}, "run_times": {"this_property": ["Our DFT code, r²SCAN+rVV10 single point with density of states (7 atoms, 5×5×5 k-mesh, 11×11×11 k-mesh for the density of states): 29 s on 16 vCPUs (Intel Xeon)."]}}